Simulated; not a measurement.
{"formula": "Mg3WN4", "space_group": "Pmn2_1", "property": "shifts of the vibrations at Γ with pressure", "method": {"name": "harmonic modes at Γ, from force constants by perturbation theory in r²SCAN, in cells with 2% less and more volume, with the shape and atoms relaxed", "program": "The DFT code, with our own scripts for the modes and their slopes", "known_error": "In our tests on 14 insulators without moments, half of 62 measured slopes, all under 10 cm⁻¹ per GPa, were met within 0.4, and nine in ten within 1.1."}, "notes": ["A Grüneisen parameter is −d ln ν/d ln V, and a slope is that times the frequency over the bulk modulus, both at zero pressure and 0 K.", "In our tests, two codes' Grüneisen parameters differed by up to 0.15 for lines above 170 cm⁻¹, and mostly by up to 0.4 for those from 90 to 150, and none under 90 was compared. For a line near 90 cm⁻¹ that pressure softens fast, they were −5.9 and −4.4.", "Polar modes are taken at their transverse frequencies.", "The values leave out spin–orbit coupling.", "The remaining notes are on the crystal's structure and ground state.", "The gap in r²SCAN is typically 20 to 30% too narrow, by our tests."], "values": {"highest_mode_slope_cm-1_per_GPa": 4.0, "highest_mode_gruneisen_parameter": 0.56, "least_gruneisen_parameter_of_modes_from_50_cm-1": -0.3, "modes": [{"frequency_cm-1": 124, "symmetry": "A2", "allowed_in": "Raman", "gruneisen_parameter": -0.3, "slope_cm-1_per_GPa": -0.3, "kinetic_energy_and_motion": "W 75%"}, {"frequency_cm-1": 139, "symmetry": "A1", "allowed_in": "Raman and infrared", "gruneisen_parameter": 0.2, "slope_cm-1_per_GPa": 0.2, "kinetic_energy_and_motion": "W 83%"}, {"frequency_cm-1": 145, "symmetry": "B2", "allowed_in": "Raman and infrared", "gruneisen_parameter": 0.3, "slope_cm-1_per_GPa": 0.3, "kinetic_energy_and_motion": "W 86%"}, {"frequency_cm-1": 192, "symmetry": "A2", "allowed_in": "Raman", "gruneisen_parameter": 0.15, "slope_cm-1_per_GPa": 0.2, "kinetic_energy_and_motion": "Mg 69%, N 30%"}, {"frequency_cm-1": 219, "symmetry": "A1", "allowed_in": "Raman and infrared", "gruneisen_parameter": 0.46, "slope_cm-1_per_GPa": 0.8, "kinetic_energy_and_motion": "Mg 72%, N 26%"}, {"frequency_cm-1": 240, "symmetry": "B1", "allowed_in": "Raman and infrared", "gruneisen_parameter": 0.12, "slope_cm-1_per_GPa": 0.2, "kinetic_energy_and_motion": "Mg 70%, N 23%"}, {"frequency_cm-1": 241, "symmetry": "B2", "allowed_in": "Raman and infrared", "gruneisen_parameter": 0.79, "slope_cm-1_per_GPa": 1.5, "kinetic_energy_and_motion": "Mg 87%"}, {"frequency_cm-1": 243, "symmetry": "A2", "allowed_in": "Raman", "gruneisen_parameter": 0.76, "slope_cm-1_per_GPa": 1.4, "kinetic_energy_and_motion": "Mg 85%"}, {"frequency_cm-1": 260, "symmetry": "B1", "allowed_in": "Raman and infrared", "gruneisen_parameter": 0.34, "slope_cm-1_per_GPa": 0.7, "kinetic_energy_and_motion": "Mg 66%, N 20%"}, {"frequency_cm-1": 265, "symmetry": "A1", "allowed_in": "Raman and infrared", "gruneisen_parameter": 0.66, "slope_cm-1_per_GPa": 1.4, "kinetic_energy_and_motion": "Mg 64%, W 30%"}, {"frequency_cm-1": 276, "symmetry": "A2", "allowed_in": "Raman", "gruneisen_parameter": 1.23, "slope_cm-1_per_GPa": 2.6, "kinetic_energy_and_motion": "Mg 63%, N 27%"}, {"frequency_cm-1": 278, "symmetry": "B2", "allowed_in": "Raman and infrared", "gruneisen_parameter": 0.83, "slope_cm-1_per_GPa": 1.8, "kinetic_energy_and_motion": "Mg 62%, W 29%"}, {"frequency_cm-1": 305, "symmetry": "A1", "allowed_in": "Raman and infrared", "gruneisen_parameter": 1.11, "slope_cm-1_per_GPa": 2.6, "kinetic_energy_and_motion": "Mg 95%"}, {"frequency_cm-1": 306, "symmetry": "B1", "allowed_in": "Raman and infrared", "gruneisen_parameter": 0.92, "slope_cm-1_per_GPa": 2.2, "kinetic_energy_and_motion": "Mg 92%"}, {"frequency_cm-1": 318, "symmetry": "A2", "allowed_in": "Raman", "gruneisen_parameter": 0.77, "slope_cm-1_per_GPa": 1.9, "kinetic_energy_and_motion": "Mg 85%"}, {"frequency_cm-1": 324, "symmetry": "B2", "allowed_in": "Raman and infrared", "gruneisen_parameter": 0.81, "slope_cm-1_per_GPa": 2.1, "kinetic_energy_and_motion": "Mg 70%, N 30%"}, {"frequency_cm-1": 333, "symmetry": "B1", "allowed_in": "Raman and infrared", "gruneisen_parameter": 1.7, "slope_cm-1_per_GPa": 4.4, "kinetic_energy_and_motion": "Mg 88%"}, {"frequency_cm-1": 355, "symmetry": "A1", "allowed_in": "Raman and infrared", "gruneisen_parameter": 1.23, "slope_cm-1_per_GPa": 3.4, "kinetic_energy_and_motion": "Mg 88%"}, {"frequency_cm-1": 363, "symmetry": "B2", "allowed_in": "Raman and infrared", "gruneisen_parameter": 1.29, "slope_cm-1_per_GPa": 3.7, "kinetic_energy_and_motion": "Mg 95%"}, {"frequency_cm-1": 369, "symmetry": "A1", "allowed_in": "Raman and infrared", "gruneisen_parameter": 1.37, "slope_cm-1_per_GPa": 4.0, "kinetic_energy_and_motion": "Mg 89%"}, {"frequency_cm-1": 377, "symmetry": "B2", "allowed_in": "Raman and infrared", "gruneisen_parameter": 1.02, "slope_cm-1_per_GPa": 3.0, "kinetic_energy_and_motion": "Mg 92%"}, {"frequency_cm-1": 440, "symmetry": "A2", "allowed_in": "Raman", "gruneisen_parameter": 2.04, "slope_cm-1_per_GPa": 7.0, "kinetic_energy_and_motion": "N 68%, Mg 32%"}, {"frequency_cm-1": 443, "symmetry": "B2", "allowed_in": "Raman and infrared", "gruneisen_parameter": 1.95, "slope_cm-1_per_GPa": 6.8, "kinetic_energy_and_motion": "N 66%, Mg 34%"}, {"frequency_cm-1": 453, "symmetry": "B1", "allowed_in": "Raman and infrared", "gruneisen_parameter": 1.57, "slope_cm-1_per_GPa": 5.6, "kinetic_energy_and_motion": "N 94%"}, {"frequency_cm-1": 459, "symmetry": "A1", "allowed_in": "Raman and infrared", "gruneisen_parameter": 1.73, "slope_cm-1_per_GPa": 6.2, "kinetic_energy_and_motion": "N 74%, Mg 25%"}, {"frequency_cm-1": 464, "symmetry": "A1", "allowed_in": "Raman and infrared", "gruneisen_parameter": 1.32, "slope_cm-1_per_GPa": 4.8, "kinetic_energy_and_motion": "N 80%, Mg 16%"}, {"frequency_cm-1": 470, "symmetry": "A2", "allowed_in": "Raman", "gruneisen_parameter": 2.07, "slope_cm-1_per_GPa": 7.6, "kinetic_energy_and_motion": "N 72%, Mg 28%"}, {"frequency_cm-1": 472, "symmetry": "B1", "allowed_in": "Raman and infrared", "gruneisen_parameter": 2.02, "slope_cm-1_per_GPa": 7.5, "kinetic_energy_and_motion": "N 80%, Mg 20%"}, {"frequency_cm-1": 513, "symmetry": "B2", "allowed_in": "Raman and infrared", "gruneisen_parameter": 1.01, "slope_cm-1_per_GPa": 4.0, "kinetic_energy_and_motion": "N 91%"}, {"frequency_cm-1": 521, "symmetry": "A1", "allowed_in": "Raman and infrared", "gruneisen_parameter": 1.47, "slope_cm-1_per_GPa": 6.0, "kinetic_energy_and_motion": "N 88%"}, {"frequency_cm-1": 524, "symmetry": "B2", "allowed_in": "Raman and infrared", "gruneisen_parameter": 1.53, "slope_cm-1_per_GPa": 6.3, "kinetic_energy_and_motion": "N 81%, Mg 18%"}, {"frequency_cm-1": 524, "symmetry": "B1", "allowed_in": "Raman and infrared", "gruneisen_parameter": 1.66, "slope_cm-1_per_GPa": 6.8, "kinetic_energy_and_motion": "N 78%, Mg 22%"}, {"frequency_cm-1": 532, "symmetry": "B2", "allowed_in": "Raman and infrared", "gruneisen_parameter": 1.35, "slope_cm-1_per_GPa": 5.7, "kinetic_energy_and_motion": "N 90%"}, {"frequency_cm-1": 534, "symmetry": "A2", "allowed_in": "Raman", "gruneisen_parameter": 1.53, "slope_cm-1_per_GPa": 6.4, "kinetic_energy_and_motion": "N 83%, Mg 17%"}, {"frequency_cm-1": 535, "symmetry": "A1", "allowed_in": "Raman and infrared", "gruneisen_parameter": 1.32, "slope_cm-1_per_GPa": 5.5, "kinetic_energy_and_motion": "N 92%"}, {"frequency_cm-1": 559, "symmetry": "A2", "allowed_in": "Raman", "gruneisen_parameter": 1.42, "slope_cm-1_per_GPa": 6.2, "kinetic_energy_and_motion": "N 90%"}, {"frequency_cm-1": 561, "symmetry": "B1", "allowed_in": "Raman and infrared", "gruneisen_parameter": 1.38, "slope_cm-1_per_GPa": 6.1, "kinetic_energy_and_motion": "N 87%"}, {"frequency_cm-1": 719, "symmetry": "B1", "allowed_in": "Raman and infrared", "gruneisen_parameter": 0.86, "slope_cm-1_per_GPa": 4.8, "kinetic_energy_and_motion": "N 91%; stretches W–N"}, {"frequency_cm-1": 736, "symmetry": "A1", "allowed_in": "Raman and infrared", "gruneisen_parameter": 0.82, "slope_cm-1_per_GPa": 4.7, "kinetic_energy_and_motion": "N 91%; stretches W–N"}, {"frequency_cm-1": 760, "symmetry": "A1", "allowed_in": "Raman and infrared", "gruneisen_parameter": 0.73, "slope_cm-1_per_GPa": 4.3, "kinetic_energy_and_motion": "N 93%; stretches W–N"}, {"frequency_cm-1": 771, "symmetry": "A2", "allowed_in": "Raman", "gruneisen_parameter": 0.78, "slope_cm-1_per_GPa": 4.7, "kinetic_energy_and_motion": "N 91%; stretches W–N"}, {"frequency_cm-1": 780, "symmetry": "B2", "allowed_in": "Raman and infrared", "gruneisen_parameter": 0.7, "slope_cm-1_per_GPa": 4.3, "kinetic_energy_and_motion": "N 92%; stretches W–N"}, {"frequency_cm-1": 791, "symmetry": "B2", "allowed_in": "Raman and infrared", "gruneisen_parameter": 0.72, "slope_cm-1_per_GPa": 4.5, "kinetic_energy_and_motion": "N 92%; stretches W–N"}, {"frequency_cm-1": 911, "symmetry": "A1", "allowed_in": "Raman and infrared", "gruneisen_parameter": 0.53, "slope_cm-1_per_GPa": 3.8, "kinetic_energy_and_motion": "N 100%; stretches W–N"}, {"frequency_cm-1": 917, "symmetry": "B2", "allowed_in": "Raman and infrared", "gruneisen_parameter": 0.56, "slope_cm-1_per_GPa": 4.0, "kinetic_energy_and_motion": "N 98%; stretches W–N"}], "bulk_modulus_GPa": 128, "percent_change_of_axes_for_1_percent_of_volume": {"a": 0.24, "b": 0.25, "c": 0.51}}, "structure": {"cell": {"a": 6.734, "b": 5.821, "c": 5.243}, "sites": [["Mg", "2a", 0, 0.1622, 0], ["Mg", "4b", 0.2477, 0.3312, 0.4994], ["W", "2a", 0, 0.8295, 0.4911], ["N", "2a", 0, 0.1361, 0.5978], ["N", "2a", 0, 0.8271, 0.1378], ["N", "4b", 0.2308, 0.6772, 0.5986]], "relaxed_in": "r²SCAN", "starting_structure": "a calculated one from the Open Quantum Materials Database"}, "ground_state": {"method": "r²SCAN", "program": "dft", "energy_above_hull_meV_per_atom": 0, "magnetic_order": "none"}, "notes_on_the_results": {"notes": ["A separate calculation of its harmonic spectrum, by frozen waves, found no imaginary mode at its own wavevectors."]}, "run_times": {"this_property": ["r²SCAN relaxation in a fixed cell, 8 runs (16 atoms, 200 k-points): from 10 s (1 step) to 23 s (5 steps) on 16 vCPUs (AMD EPYC), summing to 2.1 min.", "r²SCAN DFPT Γ-point phonons with their ground state, 3 runs (16 atoms, 48 k-points): 26 to 33 s each on 16 vCPUs (AMD EPYC), summing to 89 s.", "Together these used 57 vCPU-minutes."]}}